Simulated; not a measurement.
{"formula": "Rb3KBe2F8", "space_group": "P-3m1", "property": "spin–orbit splittings at the band edges", "method": {"name": "r²SCAN with spin–orbit coupling", "program": "dft", "known_error": "In our tests on 11 semiconductors with no atom heavier than tellurium, r²SCAN's split-off energies were typically 5% under the measured ones (in Carrier and Wei, arXiv:cond-mat/0403409), while its gaps are usually too narrow, and its spin splittings have had only one test against measurement (Sakano et al., arXiv:1205.3005)."}, "notes": ["The bands, and so the gap, were made self-consistent with spin–orbit coupling, with no atom moved.", "The crystal has an inversion, which with time reversal keeps every level twofold, so no band's spins are split.", "The remaining notes are on the crystal's structure and ground state.", "The gap of a halide in r²SCAN is typically 25 to 35% too narrow, by our tests."], "values": {"r²SCAN_gap_without_the_coupling_eV": 7.4, "r²SCAN_gap_with_the_coupling_eV": 7.4, "valence_top_at": "Γ", "conduction_bottom_at": "Γ", "valence_spin_splitting_meV": 0, "valence_spin_splitting_coefficient_α_eV_Å": 0, "conduction_spin_splitting_meV": 0, "conduction_spin_splitting_coefficient_α_eV_Å": 0}, "structure": {"cell": {"a": 5.919, "c": 7.658}, "sites": [["Rb", "1a", 0, 0, 0], ["Rb", "2d", "1/3", "2/3", 0.3248], ["K", "1b", 0, 0, 0.5], ["Be", "2d", "1/3", "2/3", 0.7821], ["F", "2d", "1/3", "2/3", 0.9798], ["F", "6i", 0.1915, 0.8085, 0.7057]], "relaxed_in": "r²SCAN", "starting_structure": "a calculated one, made by putting other elements into a structure from the Materials Project or the Crystallography Open Database and relaxing it with the learned potential PET-OMat"}, "ground_state": {"method": "r²SCAN", "program": "dft", "energy_above_hull_meV_per_atom": 29, "magnetic_order": "none"}, "notes_on_the_results": {"notes": ["Without the coupling, neither edge is a threefold level that lies clear of the other bands, so no split-off energy is given."]}, "run_times": {"this_property": ["r²SCAN+SOC single point with band energies (14 atoms, 48 k-points, with a search for the band edges over many further k-points): 5 s on 16 vCPUs (AMD EPYC)."]}}